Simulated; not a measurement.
{"material": "amorphous Ga₂₁Te₇₉", "family": "infrared chalcogenide glasses", "design": {"base": "Te", "second": "Ga", "second_percent": 21, "third": null, "third_percent": 0, "fourth": null, "fourth_percent": 0}, "nominal_atomic_percent": {"Ga": 21.0, "Te": 79.0}, "method": "One cell of this glass, which learned potentials quenched from the melt and DFT then relaxed. One cell's values scatter about the glass's. The melts were cooled under a load, which was chosen to bring six trial glasses near their measured densities. So fast a quench leaves more disorder than a real glass has, and the composition may really crystallise or unmix. VASP then calculated the cells in r²SCAN+rVV10 at one k-point, without spin. A cell counts as relaxed if no force is over 0.15 eV/Å. A learned potential proposes how the ions follow a strain or a field, and directions in which it slides are pinned. That can leave one cell's modulus a fifth too high. The moduli are Voigt's averages, an upper bound. Neighbours are counted within 0.4 Å of the sum of their covalent radii but not across four-membered rings, and their means are over the atoms. The mean bond length averages each kind of bond's median. The formation energy is from the elements' crystals and molecules, whose runs had their own cutoff and k-meshes, with no correction. The electrons' responses are plain r²SCAN's. The spectrum is of independent electrons on a finer mesh, with the empty bands raised by HSE06's shift. Tauc's line is fitted where α is 100,000 to 400,000 per cm. The index is at 1550 nm, from that spectrum alone. The index leaves out the defects' absorption, below the Tauc gap or under 0.25 eV in r²SCAN. A nearly gapless cell's index can be a fifth from the others'.", "check_against_measurements": {"summary": "Against measurements on chalcogenide films and glasses, this method's mean error, and its root-mean-square error in a change, were: density 3% low and 4% (32 cases, and 1 with no value); Young's modulus 14% low and 20% (32 cases); index 7% high and 11% (18 cases); dielectric constant κ 4% high and 24% (8 cases, and 2 with no value); Tauc gap 22% low and 29% (27 cases). Over amorphous materials of all sorts, they were 1% high and 2% for 50 bond lengths, and 1% high and 13% for 53 coordination numbers. Between like materials the Tauc gap did no better than predicting no change. There were too few cases to judge dielectric constant κ. No formation energy or thermal conductivity was compared.", "properties": {"density": {"bar": "met", "least_change_taken_as_resolved": "10%"}, "Young's modulus": {"bar": "missed, with an error in a change of 20%, against a bar of 13% and 44% for predicting no change", "least_change_taken_as_resolved": "22%"}, "refractive index": {"bar": "missed, with an error in a change of 11%, against a bar of 3.5% and 22% for predicting no change", "least_change_taken_as_resolved": "13%"}, "mean bond length": {"bar": "missed, with an error in a change of 2.7% among films, against a bar of 2% and 22% for predicting no change", "least_change_taken_as_resolved": "4%"}, "mean coordination number": {"bar": "missed, with an error in a change of 13% (15% among films), against a bar of 10% and 69% for predicting no change", "least_change_taken_as_resolved": "17%"}}, "failed": {"Tauc gap, between like materials": "an error in a change of 29%, against a bar of 9% and 24% for predicting no change"}}, "atoms_in_the_cell": {"Ga": 20, "Te": 77}, "density_g_per_cm3": 5.452, "youngs_modulus_gpa": 20.506, "mean_coordination": 2.722, "mean_bond_length_angstrom": 2.733, "formation_energy_ev_per_atom": -0.091, "bulk_modulus_gpa": 16.373, "shear_modulus_gpa": 7.941, "failures": [], "structure_from_the_learned_potential": {"cubic_cell_side_angstrom": 14.969, "positions_angstrom": {"Ga": [[6.028, 3.281, 14.662], [13.536, 0.943, 8.955], [3.266, 13.291, 8.007], [6.426, 0.331, 8.683], [8.836, 8.139, 11.062], [11.732, 13.525, 0.931], [14.569, 12.377, 8.764], [1.773, 9.565, 8.399], [5.677, 8.375, 12.339], [3.273, 5.389, 8.423], [8.901, 5.284, 13.686], [12.497, 12.617, 5.66], [13.792, 10.344, 0.366], [4.452, 14.945, 0.722], [1.307, 9.681, 12.484], [4.092, 14.065, 4.272], [13.882, 4.535, 2.634], [13.063, 6.096, 6.167], [10.547, 10.735, 2.979], [1.394, 4.562, 5.008]], "Te": [[2.754, 12.103, 3.164], [9.818, 5.873, 10.146], [4.869, 0.069, 11.882], [12.454, 13.623, 9.73], [3.423, 6.994, 12.835], [4.035, 4.607, 4.495], [12.681, 8.306, 12.5], [10.814, 12.672, 7.652], [6.877, 6.455, 2.54], [6.175, 1.049, 6.13], [0.203, 14.623, 0.435], [11.451, 7.089, 1.824], [14.796, 6.549, 4.212], [14.002, 12.497, 1.97], [8.77, 0.492, 9.701], [14.034, 11.045, 12.786], [10.525, 10.038, 10.665], [0.461, 8.499, 1.145], [9.822, 13.261, 2.733], [6.651, 11.258, 0.443], [0.775, 2.762, 3.161], [11.533, 3.825, 3.502], [10.845, 12.646, 13.622], [11.765, 14.74, 4.319], [5.244, 10.898, 12.998], [7.715, 3.183, 12.622], [0.339, 7.309, 12.035], [3.877, 1.882, 13.913], [12.181, 2.951, 9.915], [9.301, 4.635, 1.184], [12.484, 1.076, 0.899], [14.843, 3.134, 13.636], [4.241, 1.271, 2.896], [9.565, 0.096, 13.323], [1.037, 4.05, 7.632], [10.959, 7.644, 6.078], [2.684, 9.498, 14.748], [8.979, 2.893, 8.392], [8.694, 9.252, 4.165], [13.515, 5.279, 0.13], [6.456, 8.17, 9.806], [13.882, 1.035, 6.314], [3.108, 0.383, 6.423], [6.887, 13.997, 0.396], [6.505, 13.425, 5.101], [3.104, 7.671, 7.271], [8.708, 6.094, 6.686], [14.433, 4.164, 11.093], [3.005, 10.333, 10.618], [0.831, 1.057, 10.21], [2.746, 11.22, 6.484], [8.052, 4.366, 4.59], [1.627, 13.319, 10.172], [12.762, 10.412, 4.309], [11.972, 1.569, 13.169], [11.29, 5.535, 12.541], [2.733, 4.496, 1.611], [6.11, 10.407, 3.906], [14.961, 13.312, 6.29], [8.214, 11.444, 9.887], [14.182, 9.837, 8.61], [3.837, 4.84, 10.998], [5.486, 12.97, 9.318], [5.856, 9.949, 6.766], [8.587, 10.381, 7.255], [14.489, 6.295, 8.335], [4.721, 7.345, 4.094], [11.161, 9.615, 0.599], [2.711, 12.99, 0.485], [7.47, 2.425, 1.701], [9.012, 1.815, 5.851], [8.004, 7.803, 13.604], [5.157, 5.743, 0.373], [4.569, 1.822, 9.724], [12.15, 3.653, 6.177], [5.261, 4.301, 7.188], [6.71, 5.308, 10.619]]}}, "structure_relaxed_by_dft": {"cubic_cell_side_angstrom": 15.062, "positions_angstrom": {"Ga": [[5.964, 3.403, 14.732], [13.635, 0.937, 8.952], [3.356, 13.509, 8.204], [6.562, 0.452, 8.816], [8.867, 8.084, 11.055], [11.715, 13.595, 0.847], [14.707, 12.462, 8.812], [1.92, 9.596, 8.549], [5.697, 8.343, 12.319], [3.371, 5.322, 8.488], [8.883, 5.238, 13.737], [12.581, 12.691, 5.685], [13.742, 10.509, 0.328], [4.443, 14.987, 0.71], [1.289, 9.655, 12.645], [4.14, 14.172, 4.301], [14.11, 4.772, 2.724], [13.177, 6.108, 6.288], [10.549, 10.837, 2.992], [1.502, 4.66, 5.107]], "Te": [[2.885, 12.144, 3.151], [9.97, 5.833, 10.184], [4.885, 0.13, 11.992], [12.571, 13.689, 9.749], [3.524, 6.862, 12.816], [4.123, 4.709, 4.484], [12.75, 8.409, 12.522], [10.899, 12.761, 7.696], [7.047, 6.463, 2.491], [6.258, 1.065, 6.207], [0.149, 14.73, 0.475], [11.673, 7.265, 1.954], [15.0, 6.681, 4.415], [14.005, 12.61, 1.976], [8.915, 0.73, 9.808], [14.121, 11.082, 12.83], [10.541, 9.986, 10.631], [0.265, 8.653, 1.303], [9.888, 13.4, 2.753], [6.735, 11.139, 0.547], [0.822, 2.896, 3.187], [11.736, 3.963, 3.464], [10.781, 12.649, 13.68], [11.869, 14.821, 4.316], [5.121, 10.775, 13.229], [7.672, 3.14, 12.715], [0.299, 7.288, 12.224], [3.852, 1.9, 14.033], [12.243, 2.934, 9.907], [9.319, 4.54, 1.129], [12.513, 1.046, 0.79], [14.768, 3.312, 13.865], [4.291, 1.265, 2.871], [9.507, 0.049, 13.476], [1.084, 4.071, 7.733], [11.051, 7.644, 6.024], [2.544, 9.396, 14.977], [9.161, 2.97, 8.249], [8.643, 9.4, 4.096], [13.868, 5.825, 0.252], [6.484, 8.064, 9.78], [14.087, 1.032, 6.31], [3.126, 0.361, 6.459], [6.846, 13.904, 0.373], [6.515, 13.488, 5.202], [3.156, 7.656, 7.387], [8.764, 6.123, 6.596], [14.421, 4.139, 11.272], [3.015, 10.438, 10.836], [0.694, 1.034, 10.454], [2.988, 11.341, 6.702], [8.067, 4.372, 4.522], [1.635, 13.444, 10.293], [12.767, 10.484, 4.303], [11.878, 1.504, 13.179], [11.292, 5.595, 12.637], [2.726, 4.567, 1.646], [6.088, 10.562, 3.63], [0.019, 13.31, 6.313], [8.206, 11.431, 9.954], [14.43, 9.9, 8.688], [3.991, 4.661, 11.063], [5.605, 13.189, 9.477], [5.77, 10.047, 6.684], [8.514, 10.634, 7.262], [14.611, 6.273, 8.467], [4.87, 7.436, 4.042], [11.159, 9.664, 0.574], [2.664, 13.044, 0.5], [7.387, 2.494, 1.703], [9.063, 1.716, 5.772], [8.01, 7.766, 13.589], [5.202, 5.901, 0.347], [4.492, 1.785, 9.752], [12.333, 3.615, 6.125], [5.327, 4.285, 7.142], [6.825, 5.259, 10.642]]}}, "run_times": ["melt and quench on a learned NEP in LAMMPS, and an anneal on PET-MAD-S 1.6, 6 runs (97 to 104 atoms): 802 to 1,197 s each on 4 vCPUs (AMD EPYC).", "r²SCAN+rVV10 relaxation in VASP, 6 runs (97 to 104 atoms): 901 to 1,708 s each on 16 vCPUs (AMD EPYC, Intel Xeon).", "r²SCAN response to a field in VASP, with no result, 3 runs: 87 to 206 s each on 16 vCPUs (AMD EPYC, Intel Xeon).", "r²SCAN+rVV10 elastic constants in VASP, 6 runs (97 to 104 atoms): 1,240 to 1,980 s each on 16 vCPUs (AMD EPYC).", "HSE06 levels in VASP, 4 runs (97 to 104 atoms): 180 to 746 s each on 16 vCPUs (AMD EPYC, Intel Xeon).", "r²SCAN optical spectrum in VASP, 4 runs (97 to 104 atoms): 579 to 1,178 s each on 16 vCPUs (AMD EPYC, Intel Xeon).", "r²SCAN response to a field in VASP (97 atoms): 5,492 s on 16 vCPUs (Intel Xeon)."]}